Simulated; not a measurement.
{"material": "ScP on 3C-SiC(110)", "family": "contacts to silicon carbide", "design": {"semiconductor": "3C-SiC", "face": "(110)", "contact": "ScP"}, "name": "ScP on 3C-SiC(110)", "semiconductor": "3C-SiC", "semiconductor_face": "(110)", "contact": "ScP", "contact_structure": "relaxed from COD 2310238", "contact_space_group": "Fm-3m", "spin": "none, so any magnetic order is left out", "terminating_element": null, "segregated_element": null, "method": "Periodic cells of alternating semiconductor and contact, each with two interfaces and its own orientation of the contact, which takes the strain. The learned potential PET-MAD chose each cell's endings and arrangement. Our DFT code then relaxed all but the semiconductor's middle in r²SCAN (PAW, 480 eV). A barrier joins r²SCAN's Fermi level to the bulk's HSE06 band edges through the electrostatic potential in that middle, with spin–orbit coupling in the valence edge. It and the interface energy are means of the cell's two interfaces. The interface energy is against the bulk semiconductor and the strained contact, whose strain energy is the learned potential's, at the chemical potentials given, which are in the middle of any range that is left free, and against the pure element for any added atoms. That with no reservoir has each cell at the potentials that favour it least, of those that the two crystals allow. A relaxation has settled once its forces are under 0.12 eV/Å and the next step promises under 0.03 eV, or once they are under 0.35 eV/Å and two steps have gained under 0.03 eV.", "check_against_measurements": {"summary": "This method failed its comparison with measurements on such contacts. Against 8 published barriers of cleanly laid or reacted contacts on bare 6H-SiC, it was 0.39 eV off (root mean square), and 0.18 eV too high on average. Seven more, on oxygen-covered 3C-SiC, were 0.71 eV too low. Over all 15, the difference between two contacts was 0.51 eV off, which is worse than the 0.41 eV of predicting none, and had the right sign in only 12 of 23 pairs that differ by 0.2 eV or more. Most compounds, and interface energies, are unchecked. The calculated gaps are 0.11 to 0.14 eV under the measured ones in Hara's thesis (Kyoto University). So these values are this method's, and aren't known to be a real contact's.", "properties": {}}, "notes": ["with one cell, the barrier is that of the arrangement found, and another search could give a different one", "every interface is clean and at 0 K; the search lets the outer 3 to 4 Å of each crystal mix, which for a reactive metal can take up most or all of the contact, as that may be only 11 Å thick", "the search is short and can miss the lowest arrangement, and the barriers have no image lowering or band bending", "the k-mesh is shifted to leave out the zone's centre, so states at a band's very edge aren't sampled; a negative barrier means that the Fermi level lies in the band, and its size is rough", "VASP supplied the band edges' small steps from the k-mesh to the true extrema, and the spin–orbit shift"], "electron_barrier_eV": 0.46, "hole_barrier_eV": 1.76, "hse06_band_gap_eV": 2.22, "interface_energy_J_per_m2": 2.64, "interface_energy_with_no_reservoir_J_per_m2": 3.19, "values_are": "means over the cells", "cells_without_a_result": 0, "barrier_standard_error_eV": 0.27, "barrier_standard_error_is": "from the 0.27 eV by which such a contact's cells usually scatter", "chemical_potentials_against_the_elements_eV": {"Si": -0.36, "C": -0.36, "Sc": -1.71, "P": -1.71}, "cells": [{"contact_face": "(110)", "contact_strains_percent": [0.3, 0.3], "area_angstrom2": 40.2, "formula": "C42P13Sc14Si45", "electron_barrier_eV": 0.46, "hole_barrier_eV": 1.76, "interface_energy_J_per_m2": 2.64, "k_mesh": [6, 4, 1], "largest_force_eV_per_angstrom": 0.052, "relaxation_settled": true, "thickest_mixed_layer_angstrom": 0.0, "contact_atoms": 27, "contact_atoms_over_3.6_angstrom_from_the_semiconductors": 16, "structure_from_the_learned_potential": {"lattice_angstrom": [[3.079, 4.354, 0.0], [-6.157, 4.354, 0.0], [-1.485, -2.16, 35.702]], "species": ["Sc", "P", "Sc", "P", "Sc", "Sc", "P", "P", "Si", "C", "Si", "C", "Si", "C", "Si", "Si", "C", "C", "Si", "Si", "C", "C", "Si", "Si", "C", "C", "Si", "C", "C", "C", "Si", "Si", "Si", "Si", "C", "Si", "C", "Si", "C", "Si", "C", "Si", "C", "Si", "C", "Si", "C", "Si", "C", "Si", "C", "Si", "C", "Si", "C", "Si", "C", "Si", "C", "Si", "C", "Si", "C", "Si", "C", "Si", "C", "Si", "C", "Si", "C", "Si", "C", "Si", "C", "Si", "C", "Si", "C", "Si", "C", "Si", "C", "Si", "C", "Si", "C", "C", "Si", "Si", "C", "Si", "C", "Si", "Si", "P", "Sc", "Sc", "P", "Sc", "Sc", "P", "Sc", "P", "Sc", "P", "Sc", "P", "Sc", "P", "Sc", "P", "Sc", "P"], "cartesian_positions_angstrom": [[-3.11, 5.073, -15.677], [1.58, 5.13, -15.685], [0.105, 2.869, -15.618], [-1.584, 7.237, -15.528], [0.196, 6.359, -13.852], [-3.334, 8.341, -13.709], [-4.557, 5.852, -13.61], [-0.292, 3.857, -13.196], [-2.488, 4.697, -12.961], [-3.041, 3.269, -11.666], [-1.512, 2.06, -11.54], [-3.099, 7.698, -11.54], [-1.641, 6.593, -11.531], [-0.036, 3.205, -11.487], [1.574, 2.263, -11.487], [-3.068, 4.342, -10.046], [-4.602, 5.435, -10.034], [-1.536, 5.454, -10.022], [0.003, 0.013, -10.018], [-0.017, 4.353, -9.996], [1.52, 5.417, -9.973], [-3.078, 3.268, -8.494], [1.55, 2.182, -8.47], [-1.542, 6.538, -8.465], [-0.006, 3.255, -8.472], [-3.073, 7.628, -8.47], [-1.546, 2.173, -8.458], [-4.616, 5.445, -6.937], [-1.537, 5.442, -6.934], [-1.542, 1.088, -6.923], [-3.078, 4.357, -6.937], [0.001, 4.35, -6.925], [0.0, 0.002, -6.926], [-1.538, 6.531, -5.388], [-3.079, 3.268, -5.397], [-4.616, 6.531, -5.387], [-3.077, 7.62, -5.39], [-1.541, 2.177, -5.384], [-0.001, 3.263, -5.389], [-3.079, 4.354, -3.848], [-1.539, 5.442, -3.848], [-6.157, 4.354, -3.848], [-4.618, 5.442, -3.848], [0.0, 4.354, -3.848], [-1.539, 1.088, -3.848], [-1.539, 6.531, -2.309], [-3.079, 3.265, -2.309], [-4.618, 6.531, -2.309], [-3.079, 7.619, -2.309], [-1.539, 2.177, -2.309], [0.0, 3.265, -2.309], [-3.079, 4.354, -0.77], [-1.539, 5.442, -0.77], [-6.157, 4.354, -0.77], [-4.618, 5.442, -0.77], [0.0, 4.354, -0.77], [-1.539, 1.088, -0.77], [-1.539, 6.531, 0.77], [-3.079, 3.265, 0.77], [-4.618, 6.531, 0.77], [-3.079, 7.619, 0.77], [-1.539, 2.177, 0.77], [0.0, 3.265, 0.77], [-3.079, 4.354, 2.309], [-1.539, 5.442, 2.309], [-6.157, 4.354, 2.309], [-4.618, 5.442, 2.309], [0.0, 4.354, 2.309], [-1.539, 1.088, 2.309], [-1.539, 6.531, 3.848], [-3.079, 3.265, 3.848], [-4.618, 6.531, 3.848], [-3.079, 7.619, 3.848], [-1.539, 2.177, 3.848], [0.0, 3.265, 3.848], [-3.084, 4.359, 5.385], [-1.541, 5.443, 5.409], [-6.147, 4.356, 5.387], [-4.614, 5.452, 5.391], [-0.005, 4.351, 5.382], [-1.544, 1.079, 5.383], [-1.556, 2.171, 6.911], [-0.021, 3.24, 6.903], [1.546, 2.191, 6.945], [-3.078, 3.269, 6.936], [-1.535, 6.515, 6.963], [-3.059, 7.612, 6.951], [1.507, 5.378, 8.374], [0.034, 0.101, 8.397], [-3.181, 4.395, 8.451], [-4.628, 5.522, 8.47], [0.026, 4.261, 8.464], [-1.519, 5.432, 8.586], [-0.989, 6.883, 9.864], [-1.787, 1.621, 10.139], [-2.992, 8.067, 10.542], [1.278, 1.845, 10.653], [-1.263, 4.239, 10.851], [-3.084, 5.086, 12.49], [-1.514, 7.269, 12.645], [1.698, 5.066, 12.661], [0.091, 2.975, 12.689], [-4.537, 6.189, 14.463], [0.08, 6.188, 14.429], [-1.496, 4.032, 14.454], [-2.982, 8.352, 14.492], [1.602, 5.108, 16.349], [-3.003, 5.105, 16.345], [-1.436, 7.257, 16.35], [0.06, 2.93, 16.346], [-1.49, 4.029, 18.23], [-2.997, 8.362, 18.205], [-4.536, 6.187, 18.215], [0.095, 6.178, 18.27]]}, "structure_relaxed_in_r2scan": {"lattice_angstrom": [[3.079, 4.354, 0.0], [-6.157, 4.354, 0.0], [-1.546, -2.153, 35.649]], "species": ["Sc", "P", "Sc", "P", "Sc", "Sc", "P", "P", "Si", "C", "Si", "C", "Si", "C", "Si", "Si", "C", "C", "Si", "Si", "C", "C", "Si", "Si", "C", "C", "Si", "C", "C", "C", "Si", "Si", "Si", "Si", "C", "Si", "C", "Si", "C", "Si", "C", "Si", "C", "Si", "C", "Si", "C", "Si", "C", "Si", "C", "Si", "C", "Si", "C", "Si", "C", "Si", "C", "Si", "C", "Si", "C", "Si", "C", "Si", "C", "Si", "C", "Si", "C", "Si", "C", "Si", "C", "Si", "C", "Si", "C", "Si", "C", "Si", "C", "Si", "C", "Si", "C", "C", "Si", "Si", "C", "Si", "C", "Si", "Si", "P", "Sc", "Sc", "P", "Sc", "Sc", "P", "Sc", "P", "Sc", "P", "Sc", "P", "Sc", "P", "Sc", "P", "Sc", "P"], "cartesian_positions_angstrom": [[-3.06, 5.068, -15.682], [1.671, 5.134, -15.647], [0.192, 2.881, -15.61], [-1.523, 7.227, -15.493], [0.312, 6.413, -13.836], [-3.233, 8.354, -13.698], [-4.561, 5.924, -13.659], [-0.345, 3.916, -13.207], [-2.515, 4.715, -12.926], [-3.075, 3.238, -11.672], [-1.492, 2.042, -11.54], [-3.108, 7.704, -11.519], [-1.684, 6.561, -11.527], [-0.039, 3.23, -11.509], [1.564, 2.276, -11.511], [-3.088, 4.328, -10.05], [-4.613, 5.441, -10.039], [-1.551, 5.438, -10.003], [-0.008, 0.021, -10.01], [-0.021, 4.358, -10.002], [1.515, 5.42, -9.956], [-3.092, 3.262, -8.489], [1.544, 2.182, -8.478], [-1.553, 6.529, -8.463], [-0.01, 3.256, -8.473], [-3.079, 7.628, -8.463], [-1.553, 2.175, -8.458], [-4.621, 5.444, -6.937], [-1.544, 5.438, -6.928], [-1.547, 1.089, -6.92], [-3.085, 4.354, -6.939], [-0.004, 4.35, -6.929], [-0.006, 0.002, -6.927], [-1.543, 6.529, -5.389], [-3.082, 3.266, -5.394], [-4.619, 6.53, -5.392], [-3.08, 7.62, -5.387], [-1.543, 2.176, -5.386], [-0.002, 3.263, -5.388], [-3.079, 4.354, -3.848], [-1.539, 5.442, -3.848], [-6.157, 4.354, -3.848], [-4.618, 5.442, -3.848], [0.0, 4.354, -3.848], [-1.539, 1.088, -3.848], [-1.539, 6.531, -2.309], [-3.079, 3.265, -2.309], [-4.618, 6.531, -2.309], [-3.079, 7.619, -2.309], [-1.539, 2.177, -2.309], [0.0, 3.265, -2.309], [-3.079, 4.354, -0.77], [-1.539, 5.442, -0.77], [-6.157, 4.354, -0.77], [-4.618, 5.442, -0.77], [0.0, 4.354, -0.77], [-1.539, 1.088, -0.77], [-1.539, 6.531, 0.77], [-3.079, 3.265, 0.77], [-4.618, 6.531, 0.77], [-3.079, 7.619, 0.77], [-1.539, 2.177, 0.77], [0.0, 3.265, 0.77], [-3.079, 4.354, 2.309], [-1.539, 5.442, 2.309], [-6.157, 4.354, 2.309], [-4.618, 5.442, 2.309], [0.0, 4.354, 2.309], [-1.539, 1.088, 2.309], [-1.539, 6.531, 3.848], [-3.079, 3.265, 3.848], [-4.618, 6.531, 3.848], [-3.079, 7.619, 3.848], [-1.539, 2.177, 3.848], [0.0, 3.265, 3.848], [-3.087, 4.356, 5.382], [-1.544, 5.439, 5.406], [-6.147, 4.358, 5.39], [-4.613, 5.452, 5.388], [-0.004, 4.352, 5.384], [-1.542, 1.08, 5.381], [-1.552, 2.177, 6.908], [-0.018, 3.244, 6.893], [1.542, 2.197, 6.94], [-3.081, 3.262, 6.92], [-1.54, 6.508, 6.962], [-3.064, 7.617, 6.957], [1.503, 5.402, 8.387], [0.027, 0.113, 8.411], [-3.202, 4.375, 8.446], [-4.63, 5.523, 8.457], [0.049, 4.237, 8.474], [-1.532, 5.411, 8.593], [-1.031, 6.895, 9.846], [-1.726, 1.729, 10.133], [-2.982, 8.125, 10.594], [1.346, 1.877, 10.66], [-1.229, 4.275, 10.845], [-3.074, 5.09, 12.469], [-1.519, 7.27, 12.676], [1.72, 5.075, 12.683], [0.114, 2.979, 12.651], [-4.534, 6.187, 14.477], [0.088, 6.183, 14.416], [-1.483, 4.023, 14.46], [-2.975, 8.351, 14.475], [1.618, 5.102, 16.336], [-2.996, 5.101, 16.326], [-1.43, 7.248, 16.335], [0.067, 2.925, 16.323], [-1.482, 4.024, 18.198], [-2.989, 8.364, 18.173], [-4.541, 6.192, 18.167], [0.091, 6.179, 18.239]]}}], "notes_on_the_results": {"notes": ["the search could add or remove atoms at the chemical potentials given, as if from a reservoir, and the interface energy includes what that gained; had the two crystals been their only source, with pure elements left over, the same cells would give 3.19 J/m², or less if those elements reacted in turn"]}, "run_times": ["structure search with the learned potential PET-MAD (114 atoms): 746 s on 16 vCPUs (AMD EPYC).", "r²SCAN relaxation in our DFT code (114 atoms): 128 s on 16 vCPUs (AMD EPYC).", "r²SCAN single point in our DFT code (114 atoms): 139 s on 16 vCPUs (AMD EPYC)."]}